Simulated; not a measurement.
{"formula": "TlCu(SeO4)(OH)", "space_group": "P2_1/m", "property": "magnetic ground state among collinear orders", "method": {"name": "r²SCAN+rVV10", "program": "dft", "known_error": "On insulators without a U in our tests, it told rightly whether a magnet has a net moment or is an antiferromagnet in 124 of 135, missed measured ordered moments by 0.4 μB on average, and gave an order to 9 of 22 that really have none. Its competing phases and elements may have used any of our builds. Put on one zero, their energies agreed within 0.13 meV per atom in nine of ten, but about one magnetic run in fifty ended in another state."}, "notes": ["The moments are spins alone, and a site's is that within a sphere whose radius is about 0.4 of its atom's shortest bond.", "The values with spin–orbit coupling rest on a further run, with no atom moved and the spins started along c. All the others leave it out.", "Without a U, the gap in r²SCAN+rVV10 of a compound with moments on an open d shell can be several times too narrow."], "caution": "Some of these results are doubtful; see the notes after them.", "structure": {"cell": {"a": 4.52, "b": 5.901, "c": 8.959, "beta": 94.15}, "sites": [["Tl", "2e", 0.1106, 0.25, 0.3896], ["Cu", "2a", 0, 0, 0], ["H", "2e", 0.4079, 0.25, 0.1014], ["Se", "2e", 0.4857, 0.25, 0.7683], ["O", "2e", 0.1927, 0.25, 0.1013], ["O", "2e", 0.6719, 0.25, 0.6186], ["O", "2e", 0.7272, 0.25, 0.9244], ["O", "4f", 0.2887, 0.0183, 0.7816]], "relaxed_in": "r²SCAN+rVV10", "starting_structure": "a measured one from the Crystallography Open Database"}, "values": {"magnetic_order": "antiferromagnetic", "kind_of_order_is_decided_in_this_method": true, "net_moment_μB_per_formula_unit": 0.0, "site_moments_μB": {"Cu": [0.69, -0.69]}, "with_spin_orbit": {"sizes_of_spin_moments_μB": {"Cu": 0.69}}, "without_it_on_the_same_k_points": {"sizes_of_spin_moments_μB": {"Cu": 0.69}}, "list_of_orders": [{"order": "the ground state's order (spins opposed in all of the Cu–Cu pairs at 2.94 Å, all at 4.53 Å and none at 8.96 Å)", "energy_meV_per_magnetic_atom": -6.6}, {"order": "spins opposed in all of the Cu–Cu pairs at 2.94 Å, all at 4.53 Å and all at 8.96 Å", "energy_meV_per_magnetic_atom": -6.6}, {"order": "spins opposed in all of the Cu–Cu pairs at 2.94 Å, none at 4.53 Å and all at 8.96 Å", "energy_meV_per_magnetic_atom": -6.4}, {"order": "spins opposed in all of the Cu–Cu pairs at 2.94 Å, none at 4.53 Å and none at 8.96 Å", "energy_meV_per_magnetic_atom": -6.3}, {"order": "parallel spins", "energy_meV_per_magnetic_atom": 0}]}, "ground_state": {"method": "r²SCAN+rVV10", "program": "dft", "energy_above_hull_meV_per_atom": 0}, "notes_on_the_results": {"notes": ["By their coarse meshes of k-points, the list's energies can be several meV off.", "Spins are opposed in all of the Cu–Cu pairs at 2.95 Å. The spins form alternating (120) layers, 2.5 Å apart.", "This is the lowest state found from 13 collinear starts. The list's distances and energies, per Cu, are from rougher runs with fewer k-points, on the structure relaxed from parallel spins. With the two compared states relaxed and with the full k-points, this state lies 8.3 meV per Cu below parallel spins. The list leaves out further states, from −5.3 up."]}}